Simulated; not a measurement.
{"formula": "Li4WO5", "space_group": "P-1", "property": "Seebeck coefficient against doping and temperature", "of": {"carriers": "holes"}, "method": {"name": "Boltzmann equation at a constant relaxation time, on HSE06's bands with spin–orbit coupling, as our own script fitted them to its levels and r²SCAN's", "program": "The DFT code and BoltzTraP2 26.3.1", "known_error": "In our only tests with gaps over 1 eV in r²SCAN, on three oxides and TiCoSb, whose gaps reach 2.2 eV, it fell short of all 14 measured coefficients, typically by a third."}, "notes": ["BoltzTraP2 interpolated the bands from 381 k-points that symmetry leaves distinct, and misses further points near the edges by about 1 meV.", "Each mass is that of one parabolic band with as many holes and the same conductivity or Seebeck coefficient.", "The values without an axis are for grains of all orientations side by side. In so low a symmetry the axes are the conductivity's principal ones, which are found anew at each doping and temperature.", "While one sign of carrier conducts, the coefficient depends on how the relaxation time changes with energy, and not on its length. The second set of values has scattering in proportion to the density of states, which in doped crystals missed measurements by more, nearly always falling short, and sometimes had the wrong sign.", "Doping only moves the Fermi level in the static crystal's bands, which is crude at 10²¹ per cm³. Phonon drag and polarons are left out, and whether the crystal can be so doped or so heated isn't calculated.", "The remaining notes are on the crystal's structure and ground state.", "In a wide-gap oxide of Ti, V, Nb, Ta, Mo or W, the gap in r²SCAN is typically 0 to 15% below the measured edge of absorption, by our tests."], "caution": "Some of these results are doubtful; see the notes after them.", "structure": {"cell": {"a": 5.059, "b": 5.094, "c": 7.703, "alpha": 108.5, "beta": 101.8, "gamma": 101.29}, "sites": [["Li", "1a", 0, 0, 0], ["Li", "1f", 0.5, 0, 0.5], ["Li", "2i", 0.0703, 0.1929, 0.6977], ["Li", "2i", 0.1945, 0.3846, 0.3893], ["Li", "2i", 0.2788, 0.5965, 0.0982], ["W", "2i", 0.3917, 0.7795, 0.7821], ["O", "2i", 0.0737, 0.6094, 0.8451], ["O", "2i", 0.1663, 0.8118, 0.5722], ["O", "2i", 0.2779, 0.0107, 0.249], ["O", "2i", 0.3684, 0.1752, 0.9583], ["O", "2i", 0.4494, 0.4313, 0.664]], "relaxed_in": "r²SCAN", "starting_structure": "a calculated one from the Open Quantum Materials Database"}, "values": {"net_doping_per_cm3": [1e+18, 1e+19, 1e+20, 1e+21], "seebeck_coefficient_microvolt_per_K": {"300 K": [764, 566, 368, 175], "600 K": [825, 626, 428, 230], "900 K": [862, 664, 466, 268]}, "seebeck_coefficient_with_scattering_by_density_of_states_microvolt_per_K": {"300 K": [704, 505, 310, 132], "600 K": [792, 594, 396, 202], "900 K": [837, 639, 441, 244]}, "seebeck_coefficient_by_axis_microvolt_per_K": {"best conducting": {"300 K": [772, 573, 376, 183], "600 K": [826, 628, 430, 231], "900 K": [857, 659, 461, 262]}, "second": {"300 K": [749, 551, 353, 158], "600 K": [815, 617, 419, 222], "900 K": [864, 665, 467, 271]}, "third": {"300 K": [769, 570, 372, 177], "600 K": [833, 635, 436, 240], "900 K": [875, 677, 479, 282]}}, "conductivity_over_relaxation_time_1e18_per_ohm_m_s": {"300 K": [0.0075, 0.075, 0.74, 6.7], "600 K": [0.0048, 0.048, 0.47, 4.4], "900 K": [0.0035, 0.035, 0.34, 3.3]}, "conductivity_over_relaxation_time_by_axis_1e18_per_ohm_m_s": {"best conducting": {"300 K": [0.012, 0.12, 1.2, 11], "600 K": [0.0079, 0.079, 0.78, 7.4], "900 K": [0.0057, 0.057, 0.57, 5.4]}, "second": {"300 K": [0.0067, 0.067, 0.66, 5.7], "600 K": [0.0038, 0.038, 0.38, 3.5], "900 K": [0.0027, 0.027, 0.27, 2.6]}, "third": {"300 K": [0.0039, 0.039, 0.38, 3.5], "600 K": [0.0026, 0.026, 0.26, 2.4], "900 K": [0.002, 0.02, 0.2, 1.9]}}, "fermi_level_below_the_valence_band_top_eV": {"300 K": [-0.17, -0.11, -0.05, 0.02], "600 K": [-0.4, -0.28, -0.16, -0.04], "900 K": [-0.65, -0.47, -0.29, -0.11]}, "conductivity_mass_in_electron_masses": {"300 K": [3.8, 3.8, 3.8, 4.2], "600 K": [5.9, 5.9, 6.0, 6.4], "900 K": [8.1, 8.2, 8.2, 8.6]}, "seebeck_mass_in_electron_masses": {"300 K": [8.2, 8.2, 8.1, 7.7], "600 K": [6.5, 6.5, 6.5, 6.2], "900 K": [5.8, 5.8, 5.8, 5.7]}, "highest_power_factor_over_relaxation_time_1e10_W_per_m_K2_s": {"300 K": 20, "600 K": 23, "900 K": 24}, "doping_at_that_power_factor_per_cm3": {"300 K": 9e+20, "600 K": 1e+21, "900 K": 1e+21}, "seebeck_coefficient_at_that_power_factor_microvolt_per_K": {"300 K": 184, "600 K": 230, "900 K": 268}, "gap_of_these_bands_eV": 5.02}, "ground_state": {"method": "r²SCAN", "program": "dft", "energy_above_hull_meV_per_atom": 0, "magnetic_order": "none"}, "notes_on_the_results": {"notes": ["The bands are r²SCAN's, corrected by a fit to HSE06's own levels at 44 k-points. Near the edges the fit misses a point that is left out of it by about 6 meV, on average.", "The bands have a gap of 5.02 eV, against a gap of 3.92 eV in r²SCAN with spin–orbit coupling.", "Within 0.3 eV of their top, the valence bands have maxima at the zone-boundary point k = (0.5, 0, −0.5) (one valley), at a point near k = (0.15, 0.45, −0.03) (2 valleys), at a point near k = (0.2, −0.06, 0) (2 valleys, 0.01 eV lower), at a point near k = (−0.32, 0.02, 0.15) (2 valleys, 0.12 eV lower) and further off at other points. Here k is in the reciprocal axes of the conventional cell. Valleys with a barrier of under 15 meV between them count as one.", "The highest power factor is sought among the dopings of 10¹⁷ to 10²¹ per cm³ that give the coefficient the carriers' own sign, and leave the Fermi level within 0.5 eV of the gap. At 600 and 900 K it is still rising at one of those limits.", "The remaining notes are on the crystal's structure and ground state.", "Learned potentials relaxed some other structures of this formula and put them higher, and DFT didn't calculate them, so one may still be lower."]}, "run_times": {"this_property": ["r²SCAN+SOC single point with band energies, 6 runs (20 atoms, 72 k-points): from 21 s (bands at 47 k-points) to 32 s (bands at 109 k-points) on 16 vCPUs, summing to 2.5 min.", "Gaussian-process model of a hybrid's correction to the bands, 3 runs: 4 to 5 s each on 4 vCPUs (AMD EPYC), summing to 13 s.", "HSE06+SOC single point with band energies, 2 runs (20 atoms, 24 k-points, light settings): 67 s (bands at 18 k-points) and 2.3 min (bands at 12 k-points) on 16 vCPUs.", "BoltzTraP2, band interpolation and Boltzmann transport (20 atoms, 17 bands, 381 irreducible k-points): 11 s on 4 vCPUs (AMD EPYC).", "BoltzTraP2, band interpolation and search for valleys (20 atoms, 17 bands, 381 irreducible k-points): 4 s on 4 vCPUs (AMD EPYC).", "Together these used 96 vCPU-minutes."]}}